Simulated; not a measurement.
{"material": "amorphous B₄₉C₂₄H₁₇N₁₀ at 2.634 g/cm³", "nominal_atomic_percent": {"B": 49.0, "C": 24.0, "H": 17.0, "N": 10.0}, "how_its_cells_were_made": "Learned potentials (NEPs) cooled 6 melts of about 113 atoms (starting temperature 3500 to 4000 K) at 34 to 490 K/ps, at the stated density. Of several coolings of each, the amorphous one of lowest energy was annealed by the learned potential PET-MAD. The amorphous ones were 6 from NEP89. VASP, in r²SCAN+rVV10 without spin, then relaxed each glass's atoms at 0 K. Springs hindered gas molecules from forming while it was hot. The density is an input. So fast a quench leaves far more dangling bonds than a real film has, and the composition may really crystallise or unmix.", "cell": "Number 2 of 6. One cell's values scatter about the glass's.", "atoms_in_the_cell": {"B": 56, "C": 28, "H": 20, "N": 12}, "structure": {"method": "A learned potential's quench, last relaxed in r²SCAN+rVV10 by our DFT code.", "cubic_cell_side_angstrom": 8.931, "positions_angstrom": {"B": [[3.74, 7.88, 2.25], [8.06, 2.53, 3.63], [4.07, 0.73, 7.91], [5.53, 5.18, 1.14], [2.47, 0.13, 6.79], [6.71, 3.43, 3.13], [0.28, 5.25, 0.27], [4.9, 3.18, 3.27], [2.16, 1.15, 4.08], [7.7, 4.07, 4.37], [7.58, 2.57, 1.85], [2.72, 2.5, 6.9], [1.47, 4.52, 2.88], [2.5, 2.17, 2.33], [5.64, 8.64, 7.37], [4.95, 6.74, 1.25], [0.15, 7.08, 8.54], [4.56, 0.83, 2.17], [7.29, 0.83, 5.71], [3.63, 1.14, 4.89], [3.52, 4.28, 5.54], [8.86, 2.37, 7.52], [5.73, 0.97, 8.52], [0.58, 0.71, 0.86], [2.97, 8.53, 4.47], [3.85, 5.07, 1.76], [2.87, 5.79, 8.04], [7.43, 0.02, 8.13], [7.4, 0.48, 3.09], [5.93, 2.13, 4.17], [1.98, 3.57, 0.42], [8.93, 5.24, 3.59], [8.47, 5.29, 1.89], [4.83, 6.51, 5.91], [6.35, 7.5, 2.84], [5.08, 3.69, 1.73], [3.2, 4.73, 0.24], [1.92, 8.52, 0.3], [3.38, 6.49, 0.76], [6.87, 4.3, 1.71], [2.22, 6.56, 5.99], [0.34, 2.55, 1.29], [8.23, 7.96, 1.58], [3.7, 7.21, 8.09], [6.65, 3.76, 8.42], [1.02, 1.87, 8.64], [8.11, 3.92, 0.68], [5.97, 3.43, 6.4], [8.79, 6.0, 5.25], [1.26, 4.53, 6.88], [3.35, 6.2, 4.0], [3.31, 2.37, 3.83], [7.22, 5.14, 3.14], [8.08, 4.71, 8.01], [8.91, 7.05, 3.84], [8.62, 8.51, 6.56]], "C": [[4.66, 1.44, 3.65], [7.09, 1.07, 1.64], [7.97, 0.23, 0.69], [0.91, 1.02, 4.98], [4.27, 4.59, 7.91], [1.66, 4.93, 8.52], [6.19, 6.5, 5.12], [7.69, 1.47, 7.09], [7.28, 5.69, 5.86], [6.44, 2.34, 7.7], [6.14, 6.19, 3.64], [8.09, 7.47, 7.49], [5.55, 4.96, 8.52], [5.73, 0.68, 1.19], [8.49, 6.57, 0.96], [7.86, 7.98, 3.07], [2.48, 2.41, 8.42], [1.55, 3.27, 1.91], [1.1, 0.08, 6.13], [6.06, 6.26, 7.98], [3.05, 4.98, 3.14], [2.18, 3.62, 6.05], [3.44, 1.63, 0.14], [3.72, 3.87, 4.04], [4.55, 4.06, 6.67], [2.44, 7.59, 1.41], [5.32, 8.18, 1.85], [7.35, 6.1, 7.29]], "H": [[1.61, 3.39, 5.15], [6.59, 7.49, 5.23], [1.09, 7.39, 3.65], [5.05, 2.92, 0.83], [6.25, 6.94, 8.82], [2.09, 0.16, 3.33], [5.2, 5.67, 3.45], [0.92, 0.64, 2.02], [8.79, 7.31, 5.06], [5.66, 2.59, 5.34], [1.7, 7.22, 2.1], [1.27, 7.52, 8.44], [7.44, 6.52, 0.64], [8.38, 3.78, 6.2], [7.89, 8.63, 5.51], [0.51, 1.95, 5.36], [0.19, 0.56, 4.34], [5.38, 1.18, 6.08], [0.29, 2.58, 3.67], [5.43, 8.76, 5.21]], "N": [[2.99, 8.54, 8.1], [3.59, 7.54, 3.66], [5.88, 0.29, 6.0], [6.98, 4.28, 5.61], [3.52, 5.97, 5.47], [3.47, 1.28, 6.47], [8.89, 3.79, 7.08], [7.23, 1.37, 4.27], [3.37, 1.4, 1.44], [5.01, 7.18, 7.28], [2.22, 8.02, 5.69], [1.02, 5.83, 6.13]]}}, "density": {"method": "It's an input.", "g_per_cm3": 2.63}, "pressure": {"method": "The static pressure at that density, in r²SCAN+rVV10 by our DFT code.", "known_error": "It was within 1.5 GPa of VASP's in 19 films. It depends on the quench, and isn't a prediction of a deposited film's stress.", "caution": "Some of these results are doubtful; see the notes after them.", "gpa": 16.9, "notes_on_the_results": {"caution": ["At this density the quenched network is strongly compressed, so the values below aren't those of a film that is free of stress."]}}, "thermal_conductivity": {"method": "Calculated by the harmonic theory of Allen and Feldman, in r²SCAN+rVV10 without spin, by our plane-wave PAW DFT code. That relaxed the cell's atoms again at its volume, to 0.003 eV/Å, and found its force constants by perturbation theory, at 500 eV and the k-point (¼, ¼, ¼). They were interpolated to 4×4×4 wavevectors, with the long-ranged forces of the Born charges. A mode's diffusivity sums its couplings to the others by the heat flux, and we gave that sum's delta function a Gaussian's standard deviation of 2.3 meV, which is four spacings of the lower half of the modes. The modes have Bose–Einstein statistics, and the structure is frozen at every temperature. Anharmonicity, the long free paths of sound waves, any electrons' heat and a film's interfaces are left out.", "known_error": "It failed its check, and can read far too low. For 17 films of silicon nitride, silicon and carbon at room temperature, it gave a median 0.7 of the measured value, and 0.4 to 1.0 for eight in ten. It told them apart no better than one constant does. Hydrogenated silicon came out at a third of the measured value, and a bulk diamond-like carbon at under a tenth. Three carbon films read 0.8 to 1.5 at room temperature, and 0.4 to 0.9 at 100 K.", "cautions": ["Some of these results are doubtful; see the notes after them."], "at_300_k_w_per_m_k": 1.78, "along_x_y_and_z_at_300_k_w_per_m_k": [1.65, 1.77, 1.91], "by_temperature_w_per_m_k": {"100 K": 0.467, "150 K": 0.858, "200 K": 1.22, "250 K": 1.53, "300 K": 1.78, "400 K": 2.13, "500 K": 2.35, "600 K": 2.49}, "notes_on_the_results": {"cautions": ["In this cell, halving or doubling the Gaussian changes the value at 300 K by 12%.", "In this cell, halving or doubling the Gaussian changes the value at 100 K by 34%."]}}, "dielectric_response": {"method": "Perturbation theory in r²SCAN+rVV10 by our DFT code, on a shifted 2×2×2 mesh, with the ions' part from the harmonic modes at Γ. One soft mode can dominate that part in a cell.", "known_error": "These weren't checked against measurements, and defect levels in a quenched cell's gap can inflate them. In 16 cells the electronic constant was a median 7% above that of a method in VASP, and the static one 11%. In this cell, the program warned that the k-points may be too few for this response.", "electronic_dielectric_constant": 11.5, "static_dielectric_constant": 18.5, "mean_born_charges_e": {"B": 1.02, "C": -0.99, "H": -0.1, "N": -2.27}}, "run_times": ["r²SCAN+rVV10 relaxation, perturbation theory with a field and Allen–Feldman sums in our DFT code (116 atoms): 409 s on 16 vCPUs (AMD EPYC)."]}